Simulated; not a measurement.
{"formula": "In4Sb3P", "space_group": "Pmm2", "property": "relaxed structure and formation energy", "method": {"name": "r²SCAN+rVV10", "program": "dft", "known_error": "On compounds with a large volume per atom in our tests, it missed measured formation enthalpies by 0.06 eV per atom and volumes by 1.7% on average. Its competing phases and elements may have used one too. Put on one zero, their energies agreed within 0.13 meV per atom in nine of ten, but about one magnetic run in fifty ended in another state."}, "notes": ["A learned potential took the relaxation's first steps, and DFT finished it. No distortion of lower symmetry was looked for, except any that an order of spins or orbitals brings, so the crystal may be unstable against one.", "The values with spin–orbit coupling rest on a further run, with no atom moved. All the others leave it out.", "The hull is built from a list of measured and predicted phases of these elements, in the same method. Most of those were relaxed by a learned potential and then loosely by DFT, which in a few left the potential's cell as it was.", "A label such as In1 counts that element's sites, in the structure's order.", "Our list of phases has no other structure of this formula, so none was compared."], "caution": "Some of these results are doubtful; see the notes after them.", "values": {"formation_energy_eV_per_atom": -0.214, "energy_above_hull_meV_per_atom": 25, "cohesive_energy_eV_per_atom": 3.03, "band_gap_eV": 0.0, "states_at_fermi_level_per_eV_per_atom": 0.001, "unenhanced_sommerfeld_coefficient_mJ_per_K2_per_mol_of_atoms": 0.003, "density_g_per_cm3": 5.52, "volume_Å3_per_atom": 32.14, "magnetic_order": "none", "formation_energy_with_spin_orbit_eV_per_atom": -0.216, "band_gap_with_spin_orbit_eV": 0.0, "states_at_fermi_level_with_spin_orbit_per_eV_per_atom": 0.001, "dimensions_of_bonding": 3, "is_polar": true, "nearest_neighbours_Å": {"In–P": 2.57, "In–Sb": 2.79}, "neighbours": {"In1": "4 Sb (2 at 2.79 and 2 at 2.80 Å) [tetrahedron, angles 107 to 115°]", "In2": "2 P at 2.63 Å and 2 Sb at 2.81 Å", "In3": "1 P at 2.57 Å and 3 Sb (2 at 2.80 and 1 at 2.84 Å)", "Sb1": "4 In (2 at 2.80 and 2 at 2.84 Å) [tetrahedron, angles 107 to 117°]", "Sb2": "4 In (1 at 2.79, 2 at 2.80 and 1 at 2.81 Å) [tetrahedron]", "P": "4 In (2 at 2.57 and 2 at 2.63 Å) [PIn₄ tetrahedron, angles 108 to 118°]"}, "lowest_mixture_of_other_formulas": [{"formula": "InSb", "space_group": "F-43m", "share_of_atoms": 0.75, "formation_energy_eV_per_atom": -0.201, "structure_is_from": "the Materials Project"}, {"formula": "InP", "space_group": "F-43m", "share_of_atoms": 0.25, "formation_energy_eV_per_atom": -0.353, "structure_is_from": "the Materials Project"}], "energy_above_that_mixture_meV_per_atom": 25}, "structure": {"cell": {"a": 4.493, "b": 9.01, "c": 6.352}, "sites": [["In", "1a", 0, 0, 0], ["In", "1b", 0, 0.5, 0.047], ["In", "2h", 0.5, 0.2686, 0.4993], ["Sb", "1c", 0.5, 0, 0.264], ["Sb", "2g", 0, 0.261, 0.7627], ["P", "1d", 0.5, 0.5, 0.2613]], "relaxed_in": "r²SCAN+rVV10", "before_relaxation": {"source": "a calculated one, made by putting other elements into a structure from the Materials Project or the Crystallography Open Database and relaxing it with the learned potential PET-OMat", "space_group": "Pmm2", "cell": {"a": 4.583, "b": 9.187, "c": 6.419}, "sites": [["In", "1a", 0, 0, 0], ["In", "1b", 0, 0.5, 0.0474], ["In", "2h", 0.5, 0.2694, 0.4986], ["Sb", "1c", 0.5, 0, 0.264], ["Sb", "2g", 0, 0.2612, 0.7622], ["P", "1d", 0.5, 0.5, 0.2606]]}}, "notes_on_the_results": {"notes": ["The states at the Fermi level are averaged over about 0.1 eV. The mesh of k-points doesn't resolve so few, so they and the Sommerfeld coefficient are only rough.", "The formation energy is relative to fcc In, rhombohedral Sb and black P (measured enthalpies start from red P or else from white P, which lies higher).", "No moments survive from a start with parallel spins.", "Any gap is under 0.05 eV, as the valence and conduction bands touch or nearly do. They are at most 0.02 eV apart.", "With spin–orbit coupling any gap is at most 0.04 eV.", "Its bands, in r²SCAN+rVV10, touch or overlap only slightly, and that functional can close a real gap."]}, "run_times": {"relaxation_and_ground_state": ["r²SCAN+rVV10 single point, 4 runs (8 atoms): from 14 s (120 k-points, light settings) to 39 s (36 k-points, spin-polarised) on 4 vCPUs, summing to 98 s.", "r²SCAN+rVV10 relaxation (8 atoms, 140 k-points, 5 steps): 22 s on 4 vCPUs (Intel Xeon 6975P-C).", "r²SCAN+rVV10 single point with band energies, 3 runs (8 atoms, 180 k-points): from 24 s (bands at 4 k-points) to 85 s (bands at 482 k-points) on 4 vCPUs (Intel Xeon), summing to 2.6 min.", "r²SCAN+rVV10 single point with density of states (8 atoms, 108 k-points, 864-point k-mesh for the density of states): 50 s on 4 vCPUs (Intel Xeon Gold 6455B).", "r²SCAN+rVV10+SOC single point with density of states (8 atoms, 108 k-points, 864-point k-mesh for the density of states): 10 s on one H100 GPU.", "r²SCAN+rVV10+SOC single point with band energies (8 atoms, 108 k-points, bands at 12 k-points): 83 s on 4 vCPUs (Intel Xeon Platinum 8375C).", "r²SCAN+rVV10+SOC single point with band energies (8 atoms, 108 k-points, with a search for the band edges over many further k-points): 4 s on one H100 GPU.", "Together these used 27 vCPU-minutes and 13 s of an H100."]}}